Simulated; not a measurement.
{"formula": "FeH10C8O4", "space_group": "P-1", "property": "a calculation that gave no result", "of": {"calculation": "the electrons' response", "settings": {"functional": "hse06"}}, "method": {"name": "the electrons' response in HSE06, for the crystal as relaxed in r²SCAN+rVV10", "program": "dft"}, "notes": ["The remaining notes are on the crystal's structure and ground state.", "Without a U, the gap in r²SCAN+rVV10 of a compound with moments on an open d shell can be several times too narrow.", "r²SCAN+rVV10 can choose the wrong magnetic order, or give one to a crystal that really has none."], "structure": {"cell": {"a": 5.142, "b": 6.534, "c": 13.069, "alpha": 99.48, "beta": 100.93, "gamma": 102.25}, "sites": [["Fe", "2i", 0.2398, 0.3941, 0.4548], ["H", "2i", 0.0436, 0.9938, 0.1456], ["H", "2i", 0.0859, 0.9759, 0.6744], ["H", "2i", 0.1294, 0.704, 0.7859], ["H", "2i", 0.1629, 0.9408, 0.9612], ["H", "2i", 0.1771, 0.3449, 0.78], ["H", "2i", 0.258, 0.339, 0.9721], ["H", "2i", 0.312, 0.8234, 0.2188], ["H", "2i", 0.4708, 0.8476, 0.8466], ["H", "2i", 0.4514, 0.7593, 0.0336], ["H", "2i", 0.4853, 0.5107, 0.1552], ["C", "2i", 0.1678, 0.0074, 0.8899], ["C", "2i", 0.2681, 0.8644, 0.81], ["C", "2i", 0.2884, 0.9605, 0.7111], ["C", "2i", 0.3452, 0.2371, 0.9201], ["C", "2i", 0.3727, 0.8069, 0.6323], ["C", "2i", 0.3756, 0.3291, 0.8218], ["C", "2i", 0.4826, 0.1843, 0.7432], ["C", "2i", 0.5036, 0.2871, 0.6487], ["O", "2i", 0.1847, 0.6561, 0.5667], ["O", "2i", 0.293, 0.2424, 0.5733], ["O", "2i", 0.2763, 0.5782, 0.3476], ["O", "2i", 0.3784, 0.1773, 0.3635]], "relaxed_in": "r²SCAN+rVV10", "starting_structure": "a measured one from the Crystallography Open Database"}, "ground_state": {"method": "r²SCAN+rVV10", "program": "dft", "energy_above_hull_meV_per_atom": 115, "magnetic_order": "antiferromagnetic"}, "notes_on_the_results": {"notes": ["The electrons, or their response, did not reach self-consistency."]}, "run_times": {"this_calculation": ["HSE06 single point (92 atoms, 12 k-points, spin-polarised): 4.1 min on 16 vCPUs (Intel Xeon).", "HSE06 DFPT permittivity and Born charges with their ground state, stopped by an error, 2 runs (92 atoms, 12 k-points, spin-polarised): 2.4 to 3.1 h each on 32 vCPUs (Intel Xeon).", "Together these used 176 vCPU-hours."]}}